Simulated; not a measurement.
{"formula": "Zn", "space_group": "P6_3/mmc", "property": "the optical frequencies, with the atoms that move in each", "method": {"name": "lattice dynamics at Γ, starting from the crystal as relaxed in HSE06", "program": "our DFT code", "run_in": "HSE06", "as_run": ["Our DFT code calculated the vibrations at Γ from displacements in HSE06, for the relaxed crystal. No second code here has checked a metal's vibrations in a hybrid."], "in_general": "The harmonic frequencies at the zone centre of the primitive cell are calculated in the ground state's own method and magnetic order, for a metal or an insulator. They leave out the longitudinal shift, anharmonicity and the rest of the zone, so they can't show that a crystal is stable. Against 15 or more crystals' measurements, r²SCAN's and HSE06's highest frequency was typically 2 or 3% off, more if soft. Our DFT code gives the force constants, or VASP the forces on displaced atoms, from which our own scripts take them. The scripts impose the crystal's symmetry and the acoustic sum rule, and find the modes."}, "notes": ["Our DFT code calculated the vibrations at Γ from displacements in HSE06, for the relaxed crystal. No second code here has checked a metal's vibrations in a hybrid."], "structure": {"cell": {"a": 2.642, "c": 5.065}, "sites": [["Zn", "2c", "1/3", "2/3", 0.25]], "relaxed_in": "HSE06", "starting_structure": "a measured one from the Crystallography Open Database"}, "values": {"lowest_optical_vibration_at_Γ_in_cm⁻¹": 70, "highest_vibration_at_Γ_without_the_longitudinal_shift_in_cm⁻¹": 129}, "notes_on_the_results": {"notes": ["Optical vibrations at Γ in cm⁻¹: 70 (×2), 129.", "The root mean square of all the frequencies at Γ, with the three acoustic ones as zero, is 67 cm⁻¹."]}, "run_times": {"this_calculation": ["Our DFT code, HSE06 finite-difference Γ-point phonons with their ground state (2 atoms, 8,125 k-points): 4.4 min on 32 vCPUs (AMD EPYC).", "Our DFT code, r²SCAN single point with band energies (2 atoms, 1,800 k-points, bands at 479 k-points): 3 s on 4 vCPUs (AMD EPYC).", "Together these used 2.4 vCPU-hours."]}}